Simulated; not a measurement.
{"formula": "KPbCo2Cl8", "space_group": "R-3", "property": "magnetic ground state among collinear orders", "method": {"name": "r²SCAN+U+rVV10 (U = 2.3 eV on Co)", "program": "dft", "known_error": "On oxides and halides with a U in our tests, it told rightly whether a magnet has a net moment or is an antiferromagnet in 158 of 184, missed measured ordered moments by 0.3 μB on average, and gave an order to 10 of 11 that really have none. Its competing phases and elements may have used any of our builds. Put on one zero, their energies agreed within 0.13 meV per atom in nine of ten, but about one magnetic run in fifty ended in another state."}, "notes": ["The moments are spins alone, and a site's is that within a sphere whose radius is about 0.4 of its atom's shortest bond.", "A label such as Cl1 counts that element's sites, in the structure's order.", "The values with spin–orbit coupling rest on a further run, with no atom moved and the spins started along c. All the others leave it out.", "The polarisation is averaged over about 0.1 eV.", "Moments that are too large can reverse the polarisation's sign, as they do in iron."], "caution": "Some of these results are doubtful; see the notes after them.", "structure": {"cell": {"a": 6.403, "c": 26.792}, "sites": [["K", "3a", 0, 0, 0], ["Pb", "3b", 0, 0, 0.5], ["Co", "6c", 0, 0, 0.2533], ["Cl", "6c", 0, 0, 0.3353], ["Cl", "18f", -0.016, 0.3503, 0.4407]], "relaxed_in": "r²SCAN+U+rVV10 (U = 2.3 eV on Co)", "starting_structure": "a calculated one from the Alexandria database"}, "values": {"magnetic_order": "ferromagnetic", "kind_of_order_is_decided_in_this_method": false, "net_moment_μB_per_formula_unit": 6.71, "magnetisation_T": 0.25, "site_moments_μB": {"Pb": 0.06, "Co": 2.61, "Cl1": 0.12, "Cl2": 0.09}, "spin_polarisation_at_fermi_level_percent": 7, "with_spin_orbit": {"sizes_of_spin_moments_μB": {"Co": 2.6}, "net_spin_moment_μB_per_formula_unit": 6.61}, "without_it_on_the_same_k_points": {"sizes_of_spin_moments_μB": {"Co": 2.6}, "net_spin_moment_μB_per_formula_unit": 6.66}, "list_of_orders": [{"order": "parallel spins", "energy_meV_per_magnetic_atom": 0}, {"order": "spins opposed in 1/3 of the Co–Co pairs at 5.66 Å and 2/3 at 5.94 Å", "energy_meV_per_magnetic_atom": 1.0}, {"order": "spins opposed in 2/3 of the Co–Co pairs at 5.66 Å and 2/3 at 5.94 Å", "energy_meV_per_magnetic_atom": 1.3}, {"order": "spins opposed in all of the Co–Co pairs at 5.66 Å and none at 5.94 Å", "energy_meV_per_magnetic_atom": 2.2}]}, "ground_state": {"method": "r²SCAN+U+rVV10", "program": "dft", "energy_above_hull_meV_per_atom": 106}, "notes_on_the_results": {"notes": ["By their coarse meshes of k-points, the list's energies can be several meV off.", "The magnetic order is undecided, since the lowest states are too close to rank with confidence. One of them has opposed spins and no net moment, and the values are for another.", "This is the lowest state found from nine collinear starts. The list's distances and energies, per Co, are from rougher runs with fewer k-points, on the structure relaxed from parallel spins. With the full k-points, and relaxed only where that promised a gain, the best other state (spins opposed in 2/3 of the pairs at 5.66 Å and 2/3 at 5.94 Å) lies 1.2 meV per Co higher. The list leaves out further states, from +6.9 up.", "The electrons with a U may settle in several states, and this is the lowest that a search found in this cell.", "The ground state's Fermi level lies about 0.2 eV below a gap of about 2.7 eV, with 1 hole between them for every 12 atoms. The majority spin has a gap of 4.62 eV, with the Fermi level within 0.05 eV of its lower edge.", "The crystal comes out as a metal with its U, which suits insulators: a U favours moments, and an order of charges or orbitals that would open a gap can be missed."]}}